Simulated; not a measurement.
{"reaction": "[VOF₂(OH)(H₂O)₂] + e⁻ ⇌ [VOF₂(OH)(H₂O)]⁻ + H₂O", "what": "Reduction of V(V) with 2 × fluoride, at a net charge of 0, to V(IV), with no proton", "ligand": {"name": "fluoride", "as_a_neutral_molecule": "HF", "SMILES_without_its_movable_protons,_and_with_its_donors_numbered": "[F-:1]"}, "about": "An equilibrium in water at 25 °C and infinite dilution, of the sort that decides what wet etches, cleans and polishes dissolve and keep in solution. A complex here has one central atom, and is given in its lowest form found, with whatever number of bound waters that has. Ions and ligands are crossed to fill series, so many of these species would really precipitate, polymerise or react further, or form too slowly to be seen, and none of that is considered.", "series": ["Reduction of M(V) with 2 × fluoride, at a net charge of 0, to M(IV), with no proton", "Reduction of V(V) with 2 × L, at a net charge of 0, to V(IV), with no proton", "Reduction of V(V) with n × fluoride, at a net charge of 0, to V(IV), with no proton", "Reduction of V(V) with 2 × fluoride, at a net charge of q, to V(IV), with no proton"], "method": {"solvent": "There are two models of the water, both inside a continuum. The fuller one gives each solute 12 explicit outer waters, beyond any that are bound to its centre. The other has no outer waters. The continuum has no hydrogen bonds, and hydrates small or highly charged ions too weakly, so without outer waters a reaction that neutralises charge is often too favourable by many powers of ten.", "structures": "The learned potential OrbMol-v2, with a cheap continuum and corrections from DFT, searched the number of bound waters, the donors, the protons' places, the shape and the conformation. The lowest forms were then relaxed in B3LYP-D4 by PySCF, in C-PCM water with SMD's radii, with def2-SVP on H to F, def2-TZVP on heavier atoms (less the main groups' f functions), and diffuse functions on N, chalcogens and halogens. They were ranked by their free energy in ωB97M-V, the main method, less 8 kJ/mol for each bound water, which is our estimate of its gain from outer waters. The lowest was given outer waters, as were any close second and any likely form with one or two more bound waters, which may last only among outer ones. The lowest of those was then taken, by that method and the potential's vibrations, or by DFT's own where those were in doubt. It's used in every method. The model with no outer waters uses the form from which that cluster was begun, which needn't be its own lowest. Except under its clusters, a species is described below as it is with no outer waters.", "outer_waters": "The learned potential searched about 250 arrangements of the outer waters on that form, and B3LYP-D4 relaxed the whole of the likeliest cluster in which the solute keeps its protons and ligands. Its vibrations are from one-sided differences of DFT's forces, less the potential's estimate of their anharmonic error. A solute X has the chemical potential of X(H₂O)₁₂, less that of (H₂O)₁₂ at a twelfth of the liquid's concentration. One minimum so stands for the liquid's many arrangements. Bound waters may come off as it relaxes, which leaves more than 12 outer ones, and those further ones are subtracted at water's own chemical potential. The solute's conformation isn't searched again among the waters, so it may keep an inner hydrogen bond that they would really open. A free ligand, or an ion with only water's ligands, usually has the mean of two or three independent searches. Any CCSD(T) value with outer waters is ωB97M-V's, plus what CCSD(T) changes in the reaction without them, in which each proton is for this counted as H₃O⁺ less H₂O. There is none if a species has another form among the waters.", "free_energies": "All methods share the terms for nuclear motion: a rigid rotor with B3LYP-D4's unscaled harmonic vibrations, from differences of its forces, with Grimme's free-rotor entropy for modes under about 100 cm⁻¹. Small imaginary wavenumbers, which waters' nearly free turns often give, count as real. The terms include the spin's multiplicity and the symmetry number, which for a complex and its clusters is that of its donors on the nearest ideal polyhedron, halved if it's chiral and its ligand isn't. A linear complex has the whole molecule's, if that is larger. Other forms, conformers and orbital degeneracy aren't counted. Solutes are at 1 mol/L, and water is the pure liquid.", "stand_ins": "So it searched again, with a closed-shell element standing in for the centre, for the outer waters of [VOF₂(OH)(H₂O)₂], and for the forms and outer waters of [VOF₂(OH)(H₂O)]⁻. DFT relaxed both results with the real element, and the second was taken if it was clearly lower or a new form.", "energies": "Final energies are single points by PySCF, in the def2-TZVPD basis with density fitting, in SMD's continuum of water at 25 °C, with SMD18's radii for Br and I and at least 2 Å for each metal. Elements past Kr have def2's scalar-relativistic core potentials, and there is no other relativity, no spin–orbit coupling and no counterpoise correction. The second continuum is C-PCM, with 1.2 times the van der Waals radii (1.32 Å for H, and at least 2.4 Å for metals) and no surface tensions. The values in a vacuum are on the same structures. There most ions with two or more negative charges don't bind their last electrons, which only the basis holds in. Open shells are unrestricted. Several fillings of the centre's open shell were tried where its levels lie close.", "water": "With outer waters, a water molecule's chemical potential is the step from (H₂O)₁₂ to (H₂O)₁₃, by the means of about 16 searches of each. Without them, it's that of one molecule in the continuum, at 55.34 mol/L.", "protons": "With outer waters, the proton's chemical potential is calculated, as the step from (H₂O)₁₂ to H⁺(H₂O)₁₂. Without them it isn't calculated: its hydration free energy is −1112.5 kJ/mol, which Tissandier and colleagues derived from measurements (as given by Kelly, Cramer and Truhlar, J. Phys. Chem. B 111, 408).", "electrons": "The electron is at the standard hydrogen electrode, with H₂ gas at 1 bar calculated in the same method.", "properties": "Charges, spins and Wiberg's bond orders are of ωB97M-V's orbitals in SMD, in intrinsic atomic orbitals that are built on the free atoms' Hartree–Fock orbitals. The frontier levels are that calculation's too, where the lowest empty one is often a diffuse state, and the dipole is about the centre of mass.", "tests": "Of 464 species that were searched again with twice the starts, 13 came out over 14 kJ/mol lower with outer waters, which is 2.5 powers of ten in a constant, and 13 as much higher. The largest fall was 25 kJ/mol. Of 925 searches of outer waters on ions that had several, 1 ended over 25 kJ/mol above their middle one, or the lower of two. Such a stray is left out, but wouldn't be noticed in a complex with a ligand, which nearly always has only one. In 189 reactions with no outer waters, ωB97M-V/def2-QZVPPD was 2.9 kJ/mol from the main method on average (4.2% of their free energies' mean size). In 189 reactions with no outer waters, ωB97M-V by Psi4 was 0.9 kJ/mol from the main method on average (1.3% of their free energies' mean size).", "runs": "The runs below include those on rival forms, whose warnings needn't apply to the forms that are used."}, "results": [{"model": "with 12 outer waters", "equation": "[VOF₂(OH)(H₂O)₂] + e⁻ ⇌ [VOF₂(OH)(H₂O)]⁻ + H₂O", "known_error": "Against 76 potentials that were measured, or follow from measured constants, ωB97M-V's values with 12 outer waters were 0.20 V off on average (34% of their mean size), with a mean error of +0.12. The other methods' average misses were: PBE0-D3(BJ) 0.19, r²SCAN-D4 0.31, CCSD(T) 0.08 (on 12). Between like-charged cases that differ only in the ion or the ligand, the 104 changes were off by 35% of their measured mean size, and 96% of the 83 of 0.2 V or more had the right sign. Within one oxidation state, the 46 changes were off by 14% of their measured mean size, and 100% of the 35 of 0.2 V or more had the right sign. The check of ωB97M-V, whose marks were 0.3 V, 50% and 85%, was passed. For the 5 with this case's charges, the mean error was +0.05, with a standard deviation of 0.33. Too few have this ion or this ligand to give an error for those.", "scatter": "Independent searches of one solute's outer waters scatter by about 6 kJ/mol, which here is a standard deviation of about 0.08 in the value.", "standard potential against the hydrogen electrode, in V": {"ωB97M-V": 1.1, "PBE0-D3(BJ)": 1.13, "r²SCAN-D4": 0.5}, "agreement": "The 3 methods agree in sign, and span 0.63, or 57% of ωB97M-V's value. They share the structures and the model of the water, whose errors aren't in that spread."}, {"model": "with no outer waters", "equation": "[VOF₂(OH)(H₂O)₂] + e⁻ ⇌ [VOF₂(OH)(H₂O)]⁻ + H₂O", "known_error": "Against 76 potentials that were measured, or follow from measured constants, ωB97M-V's values with no outer waters were 0.47 V off on average (83% of their mean size), with a mean error of +0.43. The other methods' average misses were: PBE0-D3(BJ) 0.36, r²SCAN-D4 0.27, LC-ωPBE-D3(BJ) 0.44, CCSD(T) 0.29 (on 12). Between like-charged cases that differ only in the ion or the ligand, the 104 changes were off by 29% of their measured mean size, and 99% of the 83 of 0.2 V or more had the right sign. Within one oxidation state, the 46 changes were off by 18% of their measured mean size, and 100% of the 35 of 0.2 V or more had the right sign. The check of ωB97M-V, whose marks were 0.3 V, 50% and 85%, was missed. For the 5 with this case's charges, the mean error was +0.32, with a standard deviation of 0.23. Too few have this ion or this ligand to give an error for those.", "standard potential against the hydrogen electrode, in V": {"ωB97M-V": 1.02, "PBE0-D3(BJ)": 0.75, "r²SCAN-D4": 0.14, "LC-ωPBE-D3(BJ)": 0.89}, "agreement": "The 4 methods agree in sign, and span 0.88, or 86% of ωB97M-V's value. They share the structures and the model of the water, whose errors aren't in that spread.", "in_another_continuum": {"ωB97M-V in C-PCM": 0.92}}], "free_energy's_parts_kJ_per_mol, with H₂ as the reductant": {"ωB97M-V energy in a vacuum": 1304.4, "ωB97M-V SMD solvation": -235.2, "the protons' cited hydration": -1112.5, "B3LYP-D4 nuclear motion, with spin and symmetry": -54.7, "total with no outer waters": -98.0, "ωB97M-V change to the model with outer waters": -8.6, "total with 12 outer waters": -106.6}, "species": [{"species": "[VOF₂(OH)(H₂O)₂]", "spin": "singlet", "coordination_number": 6, "shape": "distorted octahedral", "opposite_each_other": ["H₂O and O", "H₂O and OH"], "bonds_to_the_centre": [{"donor": "F", "B3LYP-D4_lengths_Å": [1.813, 1.813], "ωB97M-V_bond_orders": [0.64, 0.64]}, {"donor": "O", "B3LYP-D4_lengths_Å": [1.571], "ωB97M-V_bond_orders": [2.11]}, {"donor": "OH", "B3LYP-D4_lengths_Å": [1.781], "ωB97M-V_bond_orders": [1.01]}, {"donor": "H₂O", "B3LYP-D4_lengths_Å": [2.164, 2.393], "ωB97M-V_bond_orders": [0.26, 0.12]}], "ωB97M-V_charges_e": {"V": 1.55, "F, on average": -0.55, "H₂O, on average": 0.13, "OH": -0.3, "O": -0.41}, "most_positive_proton": {"on": "O", "ωB97M-V_charge_e": 0.437, "B3LYP-D4_bond_length_Å": 0.972}, "ωB97M-V_levels_eV": {"highest filled": -11.881, "lowest empty": -0.854}, "ωB97M-V_dipole_D": 10.64, "ωB97M-V_SMD_solvation_energy_kJ_per_mol": -108.7, "B3LYP-D4_zero_point_energy_kJ_per_mol": 184.7, "symmetry_number": 1, "searched": {"relaxations by the learned potential": 264, "constitutions ranked by DFT": 13, "forms that DFT began to relax": 8}, "other_forms": [{"form": "[VOF₂(OH)(H₂O)]", "spin": "singlet", "shape": "square pyramidal", "donors": {"F": 2, "O": 1, "OH": 1, "H₂O": 1}, "free_energy_above_it_with_no_outer_waters_kJ_per_mol": {"ωB97M-V": 0.2, "PBE0-D3(BJ)": -4.2, "r²SCAN-D4": 4.0, "LC-ωPBE-D3(BJ)": -4.9}}, {"form": "[VOF₂(OH)]", "spin": "singlet", "shape": "tetrahedral", "donors": {"F": 2, "O": 1, "OH": 1}, "free_energy_above_it_with_no_outer_waters_kJ_per_mol": {"ωB97M-V": -2.9, "PBE0-D3(BJ)": -10.9, "r²SCAN-D4": 5.3, "LC-ωPBE-D3(BJ)": -13.4}}], "B3LYP-D4_harmonic_wavenumbers_cm⁻¹": "116 124 133 137 144 187 210 246 265 271 307 319 330 356 470 472 494 559 590 666 691 727 1064 1568 1574 3704 3736 3762 3813 3840", "B3LYP-D4_atoms_Å": "V 0.000 0.000 0.000; F -1.659 0.732 0.015; F 1.564 -0.312 -0.861; O -0.709 -0.530 -1.975; O 0.668 0.886 1.393; O -0.273 -1.399 0.661; O 0.376 2.104 -1.076; H -1.456 0.007 -2.287; H -0.029 -0.479 -2.668; H 0.903 1.804 1.160; H 0.987 2.072 -1.829; H -0.431 2.519 -1.419", "its_clusters_with_outer_waters": [{"hydrogen_bonds_given_to_the_outer_waters": 5, "hydrogen_bonds_taken_from_them": 5, "ωB97M-V_charge_on_them_e": 0.21, "B3LYP-D4_bonds_to_the_centre_Å": {"F": [1.838, 1.859], "O": [1.575], "OH": [1.755], "H₂O": [2.099, 2.396]}, "ωB97M-V_chemical_potential_less_that_with_no_outer_waters_kJ_per_mol": 2.7}], "the_first_cluster's_B3LYP-D4_atoms_Å": "V 0.000 0.000 0.000; F -1.808 0.374 -0.219; F 1.746 -0.173 -0.548; O -0.385 -1.094 -1.750; O 0.260 1.302 1.147; O -0.087 -1.245 0.960; O 0.196 1.682 -1.695; H -1.071 -0.718 -2.370; H 0.400 -1.344 -2.321; H 0.258 2.258 0.824; H 0.792 1.375 -2.424; H -0.639 1.942 -2.143; O 1.576 -1.934 -3.339; H 2.270 -2.207 -2.693; H 1.121 -2.763 -3.632; O 0.134 -4.207 -3.861; H -0.400 -4.144 -3.027; H -0.508 -4.109 -4.581; O -1.085 -3.819 -1.448; H -0.891 -2.858 -1.428; H -2.066 -3.871 -1.361; O 0.147 3.727 0.113; H 0.850 4.386 0.332; H 0.394 3.305 -0.736; O 1.799 0.803 -3.736; H 1.481 1.092 -4.604; H 1.716 -0.177 -3.743; O -3.833 -3.741 -1.118; H -4.352 -4.107 -1.850; H -3.924 -2.757 -1.205; O -2.603 3.038 -0.153; H -2.421 2.087 -0.016; H -1.739 3.461 0.029; O -2.233 2.513 -2.810; H -2.222 3.287 -3.392; H -2.503 2.835 -1.913; O -3.954 -1.015 -1.346; H -3.534 -0.803 -2.208; H -3.321 -0.622 -0.716; O 3.272 -2.340 -1.211; H 4.201 -2.087 -1.321; H 2.834 -1.549 -0.836; O -2.282 -0.151 -3.394; H -2.314 0.832 -3.310; H -2.202 -0.345 -4.340; O 2.055 5.564 0.816; H 2.252 6.208 0.117; H 2.911 5.150 1.011"}, {"species": "[VOF₂(OH)(H₂O)]⁻", "spin": "doublet", "spins_tried": ["doublet"], "ωB97M-V_⟨S²⟩": 0.76, "coordination_number": 5, "shape": "distorted trigonal bipyramidal", "opposite_each_other": ["F and H₂O"], "bonds_to_the_centre": [{"donor": "F", "B3LYP-D4_lengths_Å": [1.88, 1.89], "ωB97M-V_bond_orders": [0.5, 0.51]}, {"donor": "O", "B3LYP-D4_lengths_Å": [1.615], "ωB97M-V_bond_orders": [1.85]}, {"donor": "OH", "B3LYP-D4_lengths_Å": [1.888], "ωB97M-V_bond_orders": [0.65]}, {"donor": "H₂O", "B3LYP-D4_lengths_Å": [2.138], "ωB97M-V_bond_orders": [0.26]}], "ωB97M-V_charges_e": {"V": 1.48, "F, on average": -0.67, "H₂O": 0.15, "OH": -0.57, "O": -0.71}, "ωB97M-V_spin_on_the_centre": 1.06, "most_positive_proton": {"on": "O", "ωB97M-V_charge_e": 0.434, "B3LYP-D4_bond_length_Å": 0.972}, "ωB97M-V_levels_eV": {"highest filled": -9.043, "lowest empty": 0.813}, "ωB97M-V_dipole_D": 7.79, "ωB97M-V_SMD_solvation_energy_kJ_per_mol": -313.0, "B3LYP-D4_zero_point_energy_kJ_per_mol": 116.7, "symmetry_number": 0.5, "searched": {"relaxations by the learned potential": 264, "constitutions ranked by DFT": 16, "forms that DFT began to relax": 12}, "B3LYP-D4_harmonic_wavenumbers_cm⁻¹": "85 119 171 207 222 231 263 281 314 373 427 486 530 570 618 726 978 1563 3741 3788 3817", "B3LYP-D4_atoms_Å": "V 0.000 0.000 0.000; F 1.078 1.552 0.043; F 1.487 -1.006 0.559; O -0.685 -1.934 -0.602; O -0.557 0.465 -1.743; O -1.110 0.287 1.137; H -1.008 -1.983 -1.517; H -0.015 -2.631 -0.511; H -0.276 1.359 -1.993", "forms_compared_with_outer_waters": {"about": "Each is from its own search, and as DFT left it. Their free energies are by ωB97M-V and the learned potential's vibrations, and are unsure by about 10 kJ/mol. ", "forms": [{"form": "[VOF₂(OH)(H₂O)]⁻", "spin": "doublet", "shape": "trigonal bipyramidal", "donors": {"F": 2, "H₂O": 1, "OH": 1, "O": 1}, "free_energy_kJ_per_mol": 0}, {"form": "[VOF₂(OH)(H₂O)₂]⁻", "spin": "doublet", "shape": "octahedral", "donors": {"F": 2, "H₂O": 2, "OH": 1, "O": 1}, "free_energy_kJ_per_mol": 24}]}, "its_clusters_with_outer_waters": [{"hydrogen_bonds_given_to_the_outer_waters": 3, "hydrogen_bonds_taken_from_them": 7, "ωB97M-V_charge_on_them_e": -0.2, "B3LYP-D4_bonds_to_the_centre_Å": {"F": [1.881, 1.9], "O": [1.631], "OH": [1.882], "H₂O": [2.066]}, "ωB97M-V_chemical_potential_less_that_with_no_outer_waters_kJ_per_mol": -22.0}], "the_first_cluster's_B3LYP-D4_atoms_Å": "V 0.000 0.000 0.000; F 0.413 1.820 0.358; F 1.833 -0.354 0.232; O 0.022 -1.820 -0.976; O -0.998 0.551 -1.497; O -0.928 -0.399 1.280; H -0.876 -2.143 -1.246; H 0.400 -2.560 -0.420; H -1.115 1.517 -1.643; O -4.339 2.356 -1.848; H -5.135 2.481 -2.385; H -4.211 1.379 -1.763; O -3.580 -0.236 -1.290; H -2.632 0.058 -1.371; H -3.753 -0.176 -0.324; O -1.679 3.225 -2.119; H -2.635 3.006 -2.139; H -1.542 3.607 -1.223; O -1.327 3.866 0.591; H -0.712 3.099 0.604; H -2.219 3.491 0.786; O 2.307 -2.130 2.259; H 1.617 -1.826 2.892; H 2.264 -1.462 1.542; O -1.921 -3.118 1.370; H -2.235 -3.151 0.443; H -1.623 -2.191 1.463; O 0.741 -3.798 0.688; H 1.321 -3.305 1.318; H -0.164 -3.723 1.067; O -3.905 2.870 0.902; H -4.155 2.794 -0.043; H -3.833 1.936 1.200; O -2.501 -2.743 -1.385; H -2.778 -3.307 -2.123; H -3.044 -1.917 -1.440; O -3.606 0.164 1.479; H -4.036 -0.360 2.172; H -2.647 -0.057 1.524; O 0.150 -1.141 3.753; H -0.404 -1.858 4.097; H -0.294 -0.859 2.923; O -1.160 -0.700 -3.914; H -1.072 -0.257 -3.032; H -1.468 -1.592 -3.697"}], "run_times": ["a search by a learned potential (OrbMol-v2, with a cheap continuum), with single points by B3LYP-D4 in C-PCM water in PySCF, 2 runs (3 to 12 atoms): 18 to 103 s each on 8 vCPUs (AMD EPYC).", "relaxation of the likeliest forms by B3LYP-D4 in C-PCM water, in PySCF, 4 runs (12 atoms): 113 to 404 s each on 8 vCPUs (AMD EPYC).", "a search by a learned potential (OrbMol-v2, with a cheap continuum), with single points and forces by B3LYP-D4 in C-PCM water in PySCF, 2 runs (12 to 15 atoms): 147 to 197 s each on 8 vCPUs (AMD EPYC).", "relaxation of the likeliest forms by B3LYP-D4 in C-PCM water, in PySCF (3 atoms): 17 s on 4 vCPUs (AMD EPYC).", "vibrations by B3LYP-D4 in C-PCM water, in PySCF, 6 runs (2 to 12 atoms): 5 to 313 s each on 4 vCPUs (AMD EPYC, Intel Xeon).", "def2-TZVPD single points in PySCF, in four functionals in SMD water, and in ωB97M-V also in C-PCM and a vacuum, 12 runs (2 to 12 atoms): 5 to 310 s each on 4 vCPUs (AMD EPYC, Intel Xeon).", "a search for forms with more bound waters by a learned potential (OrbMol-v2, with a cheap continuum), with single points by B3LYP-D4 in C-PCM water in PySCF, 2 runs (12 to 15 atoms): 33 to 35 s each on 8 vCPUs (AMD EPYC, Intel Xeon).", "a search of outer waters by a learned potential (OrbMol-v2, with a cheap continuum), 4 runs (42 to 48 atoms): 529 to 873 s each on 32 vCPUs (AMD EPYC, Intel Xeon).", "relaxation with outer waters by B3LYP-D4 in C-PCM water, in PySCF, 8 runs (42 to 48 atoms): 641 to 1,548 s each on 16 vCPUs (AMD EPYC, Intel Xeon).", "a search of outer waters by a learned potential (OrbMol-v2, with a cheap continuum), with a closed-shell stand-in for the centre, 4 runs (42 to 48 atoms): 849 to 1,528 s each on 32 vCPUs (AMD EPYC).", "def2-TZVPD single points in PySCF, in three functionals in SMD water, 3 runs (45 to 48 atoms): 993 to 1,075 s each on 16 vCPUs (AMD EPYC).", "vibrations with outer waters by B3LYP-D4 in C-PCM water, in PySCF, 4 runs (45 to 48 atoms): 1,436 to 1,746 s each on 32 vCPUs (AMD EPYC, Intel Xeon).", "a search by a learned potential (OrbMol-v2, with a cheap continuum and a closed-shell stand-in for the centre), with single points and forces by B3LYP-D4 in C-PCM water in PySCF (12 atoms): 199 s on 8 vCPUs (AMD EPYC).", "relaxation by B3LYP-D4 in C-PCM water, in PySCF (2 atoms): 17 s on 4 vCPUs (AMD EPYC)."]}